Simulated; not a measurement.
{"formula": "YAgTe2", "space_group": "P3m1", "property": "surface energy and band edges", "of": {"face": "(1 0 -1 1)", "terminations": ["Te, with Y at 0.38 Å beneath it as cut", "Ag, with Te at 0.61 Å beneath it as cut"]}, "method": {"name": "r²SCAN+rVV10 on a slab", "program": "dft"}, "notes": ["The cut breaks 5.4 Y–Te (3.04 to 3.14 Å) and 2.7 Ag–Te (2.81 Å) bonds per nm², for the two new faces together.", "The slab's two sides differ, so its energy and stress are their means, and any pair of numbers is in the order of the terminations.", "The slab is bare and stoichiometric. A learned potential (PET-OMat) chose its cut.", "The values leave out spin–orbit coupling.", "The remaining notes are on the crystal's structure and ground state.", "r²SCAN+rVV10 puts Cu's and Ag's filled d levels too high, so such a compound's gap is typically 0.6 to 1.1 eV too narrow, and can close.", "With spin–orbit coupling a gap in r²SCAN+rVV10 is usually too narrow, so it needn't be nearer the real one than the gap without."], "caution": "Some of these results are doubtful; see the notes after them.", "structure": {"cell": {"a": 4.459, "c": 7.276}, "sites": [["Ag", "1a", 0, 0, 0], ["Y", "1b", "1/3", "2/3", 0.4011], ["Te", "1a", 0, 0, 0.6241], ["Te", "1c", "2/3", "1/3", 0.1536]], "relaxed_in": "r²SCAN+rVV10", "starting_structure": "a calculated one from the Alexandria database", "slab": {"atoms": 28, "thickness_A": 23.9, "surface_cell": {"a": 4.46, "b": 8.53, "gamma": 74.9}}}, "values": {"mean_surface_energy_J_per_m2": null, "ionisation_energy_eV": null, "electron_affinity_eV": null}, "ground_state": {"method": "r²SCAN+rVV10", "program": "dft", "energy_above_hull_meV_per_atom": 31, "magnetic_order": "none"}, "notes_on_the_results": {"notes": ["As cut, the slab seems to have an electric field inside, from a polar cut or from charge that passes between its sides, and it wasn't relaxed. Another termination of this face needn't have one. Such a field tilts a slab's levels, and makes its energy depend on its thickness. So its figures are unreliable, and none is given as a value.", "The remaining notes are on the crystal's structure and ground state.", "Another structure of this formula, one from the Materials Project in space group P-42_1m, lies 29 meV per atom below the crystal."], "on_the_method": {"known_error": "None applies, since it gives no value."}}, "run_times": {"this_property": ["The learned potential PET-OMat, first guess at the structure, which DFT may not use (4 atoms): 8 s on 4 vCPUs (AMD EPYC).", "The learned potential PET-OMat, screening and relaxations of candidate slabs, 5 runs (at most 128 atoms): from 33 s (1 face) to 3.0 min (12 faces) on 16 vCPUs, summing to 6.3 min.", "r²SCAN+rVV10 single point, 11 runs: from 14 s (32 atoms, 10 k-points, cell with vacuum) to 2.5 min (24 atoms, 104 k-points, cell with vacuum) on 16 vCPUs, summing to 7.6 min.", "r²SCAN+rVV10 single point, 8 runs: from 7 s (4 atoms, 100 k-points) to 67 s (4 atoms, 1,768 k-points) on 4 vCPUs, summing to 3.3 min.", "r²SCAN+rVV10 relaxation in a fixed cell, 2 runs (8 k-points, cell with vacuum, 6 steps): 34 s (24 atoms) and 35 s (32 atoms) on 16 vCPUs.", "r²SCAN+rVV10 single point with band energies (32 atoms, 10 k-points, bands at 21 k-points, cell with vacuum): 46 s on 16 vCPUs (AMD EPYC).", "r²SCAN+rVV10 single point with band energies, 2 runs (4 atoms, bands at 1 k-point): 4 s (75 k-points) and 5 s (144 k-points) on 4 vCPUs (AMD EPYC).", "HSE06 single point with band energies (4 atoms, 144 k-points, bands at 1 k-point): 22 s on 16 vCPUs (AMD EPYC).", "HSE06 single point (24 atoms, 6 k-points, cell with vacuum): 48 s on 16 vCPUs (AMD EPYC).", "Together these used 4.8 vCPU-hours.", "These runs were for 5 cuts of its faces together."]}}